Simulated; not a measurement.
{"formula": "Li2Ca3N6", "space_group": "Pmma", "property": "surface energy and work function", "of": {"face": "(1 4 0)", "terminations": ["0.5 Ca (out of CaN), with 0.5 N (out of 2 N) at 0.13 Å, 0.5 N (out of 2 N) at 0.48 Å, 0.5 N (out of CaN) at 0.66 Å, half a plane of Li at 0.77 Å, half a plane of Ca at 1.00 Å, half a plane of Li at 1.23 Å, CaN0.5 (out of CaN) at 1.39 Å, 1.5 N (out of 2 N) at 1.54 Å, 1.5 N (out of 2 N) at 1.89 Å, Ca0.5N (out of CaN) at 2.05 Å and Li at 2.19 Å beneath it as cut", "0.5 Ca (out of CaN), with 0.5 N (out of 2 N) at 0.14 Å, 0.5 N (out of 2 N) at 0.48 Å, 0.5 N (out of CaN) at 0.66 Å, half a plane of Li at 0.77 Å, half a plane of Ca at 1.00 Å, half a plane of Li at 1.23 Å, CaN0.5 (out of CaN) at 1.39 Å, 1.5 N (out of 2 N) at 1.54 Å, 1.5 N (out of 2 N) at 1.89 Å, Ca0.5N (out of CaN) at 2.05 Å and Li at 2.19 Å beneath it as cut"]}, "method": {"name": "r²SCAN on a slab", "program": "dft", "known_error": "In our r²SCAN tests on four faces of Fe and Ni, work functions were 0.25 to 1.0 eV too low, and Fe's mean surface energy matched measurement; other magnets' are untested."}, "notes": ["The slab was started in the crystal's magnetic order, and no other was tried at the face.", "The surface stress is rough: in our test on one face of a metal, it went from 0.8 to 1.9 N/m with the mesh and the thickness.", "The cut isn't flat, but goes round some atoms.", "The cut breaks 20.8 Ca–N (2.46 to 2.55 Å) and 10.4 Li–N (2.23 to 2.26 Å) bonds per nm², for the two new faces together.", "The slab's two sides differ, so its energy and stress are their means, and any pair of numbers is in the order of the terminations.", "The slab is bare and stoichiometric. A learned potential (PET-OMat) chose its cut and starting positions, from which r²SCAN relaxed it, with its middle held. A reconstruction may have been missed, and no other thickness was tried."], "caution": "Some of these results are doubtful; see the notes after them.", "structure": {"cell": {"a": 4.778, "b": 14.042, "c": 8.1}, "sites": [["Li", "4g", 0, 0.167, 0], ["Li", "4h", 0, 0.3326, 0.5], ["Ca", "2e", 0.25, 0, 0.1801], ["Ca", "2f", 0.25, 0.5, 0.6811], ["Ca", "4k", 0.25, 0.1615, 0.6615], ["Ca", "4k", 0.25, 0.3407, 0.1583], ["N", "4k", 0.25, 0.0463, 0.8928], ["N", "4k", 0.25, 0.1738, 0.2328], ["N", "4k", 0.25, 0.2188, 0.3726], ["N", "4k", 0.25, 0.2805, 0.8738], ["N", "4k", 0.25, 0.3276, 0.7339], ["N", "4k", 0.25, 0.4539, 0.3926]], "relaxed_in": "r²SCAN", "starting_structure": "a measured one from the Crystallography Open Database", "slab": {"atoms": 176, "thickness_A": 11.3, "surface_cell": {"a": 8.1, "b": 23.72, "gamma": 90.0}}}, "values": {"mean_surface_energy_J_per_m2": 0.91, "work_function_eV": [2.32, 2.21], "mean_tensile_surface_stress_averaged_over_directions_N_per_m": 0.1, "outer_atoms_move_out_from_slab_middle_A": [{"Ca": -0.07}, {"Ca": -0.08}]}, "ground_state": {"method": "r²SCAN", "program": "dft", "energy_above_hull_meV_per_atom": 74, "magnetic_order": "ferrimagnetic", "kind_of_order_is_decided_in_this_method": false}, "notes_on_the_results": {"notes": ["Relaxed in a learned potential, the crystal itself gains a little by distorting, which may have lowered this surface energy by up to 0.06 J/m².", "Another cut of this face gives 0.92 J/m², as the mean of its two sides.", "The remaining notes are on the crystal's structure and ground state.", "The crystal's structure is within 0.1 Å of space group P6_3/mcm.", "The magnetic order is undecided, since the lowest states are too close to rank with confidence. DFT often gives a metal weak moments that the real one lacks, so this one's may not be real.", "In its magnetic order, a distortion shifts atoms by up to 0.02 Å, which is averaged out in the structure that is given."]}, "run_times": {"this_property": ["The learned potential PET-OMat, first guess at the structure, which DFT may not use (44 atoms): 17 s on 4 vCPUs (AMD EPYC).", "The learned potential PET-OMat, screening and relaxations of candidate slabs, 6 runs: from 15 s (at most 96 atoms) to 28 min (at most 200 atoms, 6 faces) on 16 vCPUs, summing to 64 min.", "r²SCAN relaxation in a fixed cell, 3 runs (176 atoms, 8 k-points, spin-polarised, cell with vacuum): from 15 min (7 steps) to 46 min (16 steps) on 16 vCPUs (AMD EPYC), summing to 1.7 h.", "r²SCAN relaxation in a fixed cell, 2 runs (176 atoms, 10 k-points, spin-polarised, cell with vacuum): 16 min (9 steps) and 26 min (13 steps) on 32 vCPUs (AMD EPYC).", "r²SCAN single point, 4 runs (176 atoms, spin-polarised, cell with vacuum): from 9.4 min (18 k-points) to 29 min (21 k-points) on 32 vCPUs (AMD EPYC), summing to 71 min.", "r²SCAN single point, 3 runs (spin-polarised): from 5.5 min (44 atoms, 378 k-points) to 23 min (176 atoms, 18 k-points, cell with vacuum) on 16 vCPUs (AMD EPYC), summing to 41 min.", "Together these used 116 vCPU-hours.", "These runs were for 5 cuts of its faces together."]}}